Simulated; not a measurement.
{"formula": "TiCoSi", "space_group": "P-62m", "property": "electric field gradients and quadrupole couplings", "method": {"name": "r²SCAN", "program": "dft", "known_error": "In our tests on 74 crystals, none a known magnet or with a U, 83 quadrupole couplings lay typically 10% from the measured ones, but small ones can be far off, and in four salts with nearly degenerate d orbitals Fe's Mössbauer splittings were mostly 1.6 to 3 times too large."}, "notes": ["The gradients are for atoms at rest. Vzz is the tensor's principal value of largest size. A coupling is the size of eQVzz/h, for the isotope's tabulated quadrupole moment Q (Stone, IAEA, INDC(NDS)-0833, 2021). A site's number counts its element's sites in the structure's order.", "The gradients are those of the magnetic state, whose order, uneven filling of the orbitals or slight distortion can give a site a gradient or an asymmetry that the structure's symmetry forbids. Where it makes a site's atoms differ, the largest is given. An NQR line leaves out the hyperfine field of that order, which would split it.", "The remaining notes are on the crystal's structure and ground state.", "A crystal with this formula and space group has been made, but this one began from another, predicted structure, and needn't have the same arrangement of atoms.", "r²SCAN puts the magnetic metals Cr, Fe and Co too low in energy beside many of their compounds, so one that has been made can seem unstable, most of all where that element is among its competing phases.", "r²SCAN can give a metal moments that are too large, or that the real one lacks, and can choose the wrong order."], "caution": "Some of these results are doubtful; see the notes after them.", "values": {"sites": {"Ti": {"Vzz_1e21_V_per_m2": 1.31, "asymmetry": 0.63, "isotope": "49Ti", "quadrupole_coupling_size_MHz": 7.84, "highest_NQR_line_MHz": 1.61}, "Co1": {"Vzz_1e21_V_per_m2": 2.11, "asymmetry": 0.0, "Vzz_axis": "along c", "isotope": "59Co", "quadrupole_coupling_size_MHz": 21.4, "highest_NQR_line_MHz": 4.59}, "Co2": {"Vzz_1e21_V_per_m2": 7.25, "asymmetry": 0.0, "Vzz_axis": "along c", "isotope": "59Co", "quadrupole_coupling_size_MHz": 73.6, "highest_NQR_line_MHz": 15.8}, "Si": {"Vzz_1e21_V_per_m2": 1.43, "asymmetry": 0.88}}}, "structure": {"cell": {"a": 6.478, "c": 3.174}, "sites": [["Ti", "3f", 0.3894, 0, 0], ["Co", "1a", 0, 0, 0], ["Co", "2d", "1/3", "2/3", 0.5], ["Si", "3g", 0.7342, 0, 0.5]], "relaxed_in": "r²SCAN", "starting_structure": "a calculated one from the Open Quantum Materials Database"}, "ground_state": {"method": "r²SCAN", "program": "dft", "energy_above_hull_meV_per_atom": 115, "magnetic_order": "antiferromagnetic"}, "notes_on_the_results": {"notes": ["By Löwdin's projections, Co1's d orbitals hold 8.03 electrons, and dxy + dx²−y² − (dxz + dyz)/2 − dz² is −0.07, with z along the axis of Vzz; Co2's d orbitals hold 7.88 electrons, and dxy + dx²−y² − (dxz + dyz)/2 − dz² is +0.14, with z along the axis of Vzz. These counts move charge from anions to cations, so they compare only between sites with like neighbours, and to about 0.03 electron. A positive imbalance makes Vzz more positive, but uneven p orbitals, which aren't counted, often outweigh it.", "At Ti and Si, a coarser mesh of k-points may change the gradient by up to a quarter, or by 0.04 × 10²¹ V/m² where it is small.", "Where the asymmetry is near 1, Vzz's sign and axis say little.", "The remaining notes are on the crystal's structure and ground state.", "The crystal lies 115 meV per atom above another structure of this formula, one from the Materials Project in space group Pnma."]}, "run_times": {"this_property": ["r²SCAN single point with electric field gradients, 2 runs (9 atoms, spin-polarised): 53 s (2,000 k-points) and 4.0 min (4,394 k-points) on 16 vCPUs.", "r²SCAN single point (9 atoms, 1,024 k-points, spin-polarised): 95 s on 16 vCPUs (Intel Xeon).", "Together these used 1.7 vCPU-hours."]}}